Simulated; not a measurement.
{"formula": "La6AgIn2", "space_group": "P-62m", "property": "electric field gradients and quadrupole couplings", "method": {"name": "r²SCAN", "program": "dft", "known_error": "These runs use the DFT code's usual PAW data, as the ground state did."}, "notes": ["The gradients are for atoms at rest. Vzz is the tensor's principal value of largest size. A coupling is the size of eQVzz/h, for the isotope's tabulated quadrupole moment Q (Stone, IAEA, INDC(NDS)-0833, 2021). A site's number counts its element's sites in the structure's order.", "Spin–orbit coupling is left out, which can move the gradients at and beside In. In our tests it moved some heavy elements' by next to nothing, and Bi's in Bi₂Se₃ by over half.", "The remaining notes are on the crystal's structure and ground state.", "r²SCAN can give a metal moments that are too large, or that the real one lacks, and can choose the wrong order."], "caution": "Some of these results are doubtful; see the notes after them.", "values": {"sites": {"La1": {"Vzz_1e21_V_per_m2": 13.1, "asymmetry": 0.05, "isotope": "139La", "quadrupole_coupling_size_MHz": 65.4, "highest_NQR_line_MHz": 14.0}, "La2": {"Vzz_1e21_V_per_m2": 10.5, "asymmetry": 0.37, "isotope": "139La", "quadrupole_coupling_size_MHz": 52.3, "highest_NQR_line_MHz": 11.1}, "Ag": {"Vzz_1e21_V_per_m2": 11.9, "asymmetry": 0.12}, "In": {"Vzz_1e21_V_per_m2": 17.4, "asymmetry": 0.07, "Vzz_axis": "along c", "isotope": "115In", "quadrupole_coupling_size_MHz": 324, "highest_NQR_line_MHz": 54.0}}}, "structure": {"cell": {"a": 9.307, "c": 3.934}, "sites": [["La", "3f", 0.4006, 0, 0], ["La", "3g", 0.7368, 0, 0.5], ["Ag", "1a", 0, 0, 0], ["In", "2d", "1/3", "2/3", 0.5]], "relaxed_in": "r²SCAN", "starting_structure": "a calculated one from the Alexandria database"}, "ground_state": {"method": "r²SCAN", "program": "dft", "energy_above_hull_meV_per_atom": 42, "magnetic_order": "ferrimagnetic", "kind_of_order_is_decided_in_this_method": false}, "notes_on_the_results": {"notes": ["By Löwdin's projections in the DFT code, In's p orbital along the axis of Vzz holds 0.63 electrons, and the two across it 0.83 each on average. These counts move charge from anions to cations, so they compare only between sites with like neighbours, and to about 0.03 electron. In our tests such counts followed large changes of a gradient, but not always those of about 10%.", "At La1, La2 and Ag, a coarser mesh of k-points may change the gradient by up to a quarter, or by 0.04 × 10²¹ V/m² where it is small.", "The gradients are those of the magnetic state, whose order, uneven filling of the orbitals or slight distortion can give a site a gradient or an asymmetry that the structure's symmetry forbids. Where it makes a site's atoms differ, the largest is given. Vzz runs from +11.9 to +13.1 at La1. An NQR line leaves out the hyperfine field of that order, which would split it.", "The remaining notes are on the crystal's structure and ground state.", "The magnetic order is undecided, since a rougher run with opposed spins, which are slight within the atomic spheres, ended near or below parallel spins and wasn't followed up.", "In its magnetic order, a distortion shifts atoms by up to 0.03 Å, which is averaged out in the structure that is given."]}, "run_times": {"this_property": ["r²SCAN single point with electric field gradients (9 atoms, 1,440 k-points, spin-polarised): 17 min on 16 vCPUs (Intel Xeon).", "r²SCAN single point with electric field gradients on a coarser k-mesh as a check (9 atoms, 660 k-points, spin-polarised): 5.3 min on 16 vCPUs (Intel Xeon).", "r²SCAN single point, 2 runs (9 atoms, 432 k-points, spin-polarised): 2.0 to 5.2 min each on 16 vCPUs (AMD EPYC).", "Together these used 7.8 vCPU-hours."]}}